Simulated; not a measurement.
{"formula": "In4Se3", "space_group": "Pnnm", "property": "point defect", "of": {"defect": "Sb on Se's site", "site": ["Se", "4g", 0.3484, 0.0957, 0]}, "method": {"name": "r²SCAN+rVV10 supercell at one k-point, searched from several starting structures in PBEsol, corrected for its size, and set against HSE06's band edges", "program": "VASP 6.6.1, with our DFT code for the band edges and the permittivity, and pydefect 0.10.1 for the correction", "known_error": "Twenty-four acceptors' levels were 0.26 eV from measured ones on average, and mostly too deep; formation energies were 0.5 eV off for Schottky and Frenkel pairs, nearly all in halides, and a like calculation of neutral oxygen vacancies was 0.8 eV off."}, "notes": ["Only the nearest neighbours are listed, so longer bonds may be left out."], "caution": "Some of these results are doubtful; see the notes after them.", "structure": {"cell": {"a": 12.369, "b": 15.302, "c": 4.099}, "sites": [["In", "4g", 0.0251, 0.1865, 0], ["In", "4g", 0.1048, 0.4253, 0], ["In", "4g", 0.1434, 0.0327, 0], ["In", "4g", 0.1607, 0.7099, 0], ["Se", "4g", 0.3432, 0.4241, 0], ["Se", "4g", 0.3484, 0.0957, 0], ["Se", "4g", 0.3609, 0.7704, 0]], "relaxed_in": "r²SCAN+rVV10", "starting_structure": "a calculated one from the Materials Project"}, "values": {"host_band_gap_eV": 0.6, "stable_charges": [0, -1], "transition_levels": [{"charges": "0/-1", "above_valence_band_eV": 0.01, "below_conduction_band_eV": 0.59, "kind": "shallow acceptor"}], "formation_energy_with_fermi_level_at_valence_band_top_eV": {"+1": 1.03, "0": 0.94, "-1": 0.94}, "formation_energy_with_fermi_level_in_mid_gap_eV": 0.65, "growth_for_these_energies": {"favours_the_defect": "most", "chemical_potentials_from_elements_at_0_K_eV": {"Sb": -0.4, "Se": -1.31}, "in_equilibrium_with": ["the phases into which the crystal would decompose, in its place", "solid InSe from the Materials Project", "solid InSb from the Materials Project"]}}, "ground_state": {"method": "r²SCAN+rVV10", "program": "our DFT code", "energy_above_hull_meV_per_atom": 9, "magnetic_order": "none"}, "notes_on_the_results": {"notes": ["Charges from +1 to −1 were calculated, in a supercell of 84 atoms whose images lie 12.3 Å apart. There, at one mean-value k-point, away from Γ, VASP relaxed twelve defect structures with PBEsol, and then, with r²SCAN+rVV10, the best at each charge that the defect held. A relaxation stops, often at its first step in the second functional, once it is predicted to gain under 4 meV more in the first or 8 meV in the second, and that gain is counted. One that runs out of steps may have up to 50 meV left. The size correction (after Kumagai and Oba) uses a static permittivity of 22 to 31 by axis, from our DFT code's perturbation theory with r²SCAN. That functional gives this crystal a direct gap of only 0.44 eV, so the permittivity is a rough one, from a coarse k-mesh that avoids the points of high symmetry. Of three sites it is on the one that is lowest at a charge of −1, by 0.09 and 0.20 eV in PBEsol. Its other charges were started only there, and on another site its levels may differ.", "Aligned by the mean electrostatic potential, HSE06's valence-band top lies 0.11 eV below r²SCAN+rVV10's, and its conduction-band bottom 0.08 eV above r²SCAN+rVV10's, whose gap is 0.40 eV with the supercell's settings. Unless it is said below, a deep level stays put while those edges move, so its depth changes by that edge's shift.", "The level (0/−1) is shallow: no deeper state of its hole was found by a search that began in PBEsol, and a hydrogen-like model with a calculated band mass of 0.29 free-electron masses binds it by under 0.01 eV. No positive state was found to be stable in the gap (though the crossing (+1/−1) lies only 0.04 eV inside the valence band).", "At a charge of −1, it has 5 In at 2.82 to 3.24 Å, where Se had 5 In at 2.70 to 3.37 Å, and lies 0.4 Å off the site.", "At a charge of +1 it or the atoms near it can rearrange, but the best such structure that was found misses being stable by 0.09 eV where it comes nearest: it has 6 In at 2.85 to 3.46 Å, where Se had 4 In at 2.70 to 3.37 Å, and lies 0.6 Å off the site, and one In atom has moved 0.8 Å off its site.", "These energies put the crystal 9 meV per atom above its competing phases of other formulas, which is within the functional's error, so it is taken as level with them, which narrows the chemical potentials' range or fixes them.", "The remaining notes are on the crystal's structure and ground state.", "In r²SCAN+rVV10, a gap as narrow as this crystal's is often half the real one, or less."]}, "run_times": {"this_property": ["Our DFT code, r²SCAN single point (28 atoms, 12 k-points): 23 s on 4 vCPUs (AMD EPYC).", "Our DFT code, r²SCAN single point (28 atoms, 60 k-points): 19 s on 16 vCPUs (AMD EPYC).", "Our DFT code, r²SCAN single point with band energies, 4 runs (28 atoms, 32 k-points): from 16 s (bands at 7 k-points) to 42 s (bands at 70 k-points) on 16 vCPUs (AMD EPYC), summing to 95 s.", "Our DFT code, r²SCAN single point with band energies (28 atoms, 24 k-points, bands at 4 k-points): 49 s on 4 vCPUs (Intel Xeon Platinum 8488C).", "Our DFT code, HSE06 single point with band energies (28 atoms, 12 k-points, bands at 3 k-points): 3.5 min on 32 vCPUs (Intel Xeon).", "Our DFT code, r²SCAN DFPT permittivity and Born charges with their ground state (28 atoms, 12 k-points): 12 min on 16 vCPUs (AMD EPYC).", "Our DFT code, r²SCAN DFPT Γ-point phonons with their ground state (28 atoms, 12 k-points): 4.1 min on one H100 GPU.", "pydefect, finite-size charge corrections, 12 runs: 2 to 3 s each on 4 vCPUs, summing to 27 s.", "Its runs, timed or not, include those on the perfect crystal, and any on an element, but not those behind its hull of competing phases."]}}